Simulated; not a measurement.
{"formula": "Y6ZnGe2S14", "space_group": "P3", "property": "surface energy and band edges", "of": {"face": "(0 1 -1 1)", "terminations": ["half a plane of S, with S at 0.21 Å and Zn at 0.54 Å beneath it as cut", "GeS, with S at 0.28 Å, half a plane of S at 0.44 Å and Y at 0.53 Å beneath it as cut"]}, "method": {"name": "r²SCAN on a slab", "program": "dft"}, "notes": ["The cut isn't flat, but goes round some atoms.", "The slab's two sides differ, so its energy and stress are their means, and any pair of numbers is in the order of the terminations.", "The slab is bare and stoichiometric. A learned potential (PET-OMat) chose its cut.", "The remaining notes are on the crystal's structure and ground state.", "The gap in r²SCAN is typically 20 to 30% too narrow, by our tests."], "caution": "Some of these results are doubtful; see the notes after them.", "structure": {"cell": {"a": 9.746, "c": 5.917}, "sites": [["Y", "3d", 0.1428, 0.3592, 0], ["Y", "3d", 0.3591, 0.2178, 0.5086], ["Zn", "1a", 0, 0, 0.2921], ["Ge", "1b", "1/3", "2/3", 0.4222], ["Ge", "1c", "2/3", "1/3", 0.9335], ["S", "1b", "1/3", "2/3", 0.7943], ["S", "1c", "2/3", "1/3", 0.3043], ["S", "3d", 0.1015, 0.251, 0.5592], ["S", "3d", 0.0963, 0.5727, 0.2647], ["S", "3d", 0.2483, 0.1457, 0.0785], ["S", "3d", 0.5227, 0.0965, 0.7744]], "relaxed_in": "r²SCAN", "starting_structure": "a calculated one from the Materials Project", "slab": {"atoms": 115, "thickness_A": 24.2, "surface_cell": {"a": 9.75, "b": 11.4, "gamma": 115.3}}}, "values": {"mean_surface_energy_J_per_m2": null, "ionisation_energy_eV": null, "electron_affinity_eV": null}, "ground_state": {"method": "r²SCAN", "program": "dft", "energy_above_hull_meV_per_atom": 11, "magnetic_order": "none"}, "notes_on_the_results": {"notes": ["As cut, the slab has an electric field inside, from a polar cut or from charge that passes between its sides, and it wasn't relaxed. Another termination of this face needn't have one. Such a field tilts a slab's levels, and makes its energy depend on its thickness. So its figures are unreliable, and none is given as a value.", "The cut breaks 10.0 Y–S (2.70 to 3.43 Å), 2.0 Ge–S (2.19 to 2.20 Å) and 1.0 Zn–S (2.46 Å) bonds per nm², besides 3.0 Y–S (3.50 Å) contacts, for the two new faces together."], "on_the_method": {"known_error": "None applies, since it gives no value."}}, "run_times": {"this_property": ["The learned potential PET-OMat, first guess at the structure, which DFT may not use (23 atoms): 9 s on 4 vCPUs (Intel Xeon).", "The learned potential PET-OMat, screening and relaxations of candidate slabs, 5 runs (at most 128 atoms): from 72 s (1 face) to 6.0 min (13 faces) on 16 vCPUs (AMD EPYC), summing to 13 min.", "r²SCAN single point, 30 runs: from 7 s (46 atoms, 18 k-points) to 14 min (138 atoms, 30 k-points, cell with vacuum) on 16 vCPUs (AMD EPYC), summing to 77 min.", "r²SCAN single point, 5 runs (23 atoms): from 18 s (36 k-points) to 38 s (42 k-points) on 4 vCPUs, summing to 2.2 min.", "r²SCAN relaxation in a fixed cell, 4 runs (cell with vacuum): from 33 s (46 atoms, 6 k-points, 7 steps) to 2.7 min (138 atoms, 4 k-points, 7 steps) on 16 vCPUs (AMD EPYC), summing to 5.5 min.", "r²SCAN single point with band energies, 2 runs (cell with vacuum): 1.9 min (69 atoms, 12 k-points, bands at 22 k-points) and 4.8 min (138 atoms, 6 k-points, bands at 14 k-points) on 16 vCPUs (AMD EPYC).", "r²SCAN single point with band energies, 2 runs (23 atoms, bands at 1 k-point): 12 s (18 k-points) and 13 s (24 k-points) on 4 vCPUs (AMD EPYC).", "HSE06 single point with band energies (23 atoms, 24 k-points, bands at 3 k-points): 77 s on 16 vCPUs (AMD EPYC).", "HSE06 single point, 2 runs (cell with vacuum): 1.7 min (46 atoms, 6 k-points) and 4.0 min (92 atoms, 4 k-points) on 16 vCPUs (AMD EPYC).", "Together these used 30 vCPU-hours.", "These runs were for 9 cuts of its faces together."]}}